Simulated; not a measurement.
{"formula": "C4H7LiO2", "space_group": "P2_1/c", "property": "electric field gradients and quadrupole couplings", "method": {"name": "r²SCAN+rVV10", "program": "dft", "known_error": "In our tests on 74 crystals, 83 quadrupole couplings of various elements lay typically 10% from the measured ones, and within 25% four times in five, though small ones can be far off."}, "notes": ["The gradients are for atoms at rest. Vzz is the tensor's principal value of largest size. A coupling is the size of eQVzz/h, for the isotope's tabulated quadrupole moment Q (Stone, IAEA, INDC(NDS)-0833, 2021). A site's number counts its element's sites in the structure's order.", "Our tests had no ²H. Where water or a CH₃, NH₃ or NH₄ group turns, a measured coupling is an average, and can be far smaller.", "The remaining notes are on the crystal's structure and ground state.", "The gap in r²SCAN+rVV10 is typically 20 to 30% too narrow, by our tests."], "caution": "Some of these results are doubtful; see the notes after them.", "structure": {"cell": {"a": 11.59, "b": 4.889, "c": 8.595, "beta": 86.86}, "sites": [["Li", "4e", 0.0013, 0.0983, 0.3558], ["H", "4e", 0.1633, 0.139, 0.1189], ["H", "4e", 0.2428, 0.2296, 0.9494], ["H", "4e", 0.272, 0.7981, 0.6371], ["H", "4e", 0.3505, 0.7248, 0.462], ["H", "4e", 0.3537, 0.1227, 0.2592], ["H", "4e", 0.4304, 0.2018, 0.0822], ["H", "4e", 0.4668, 0.5932, 0.6874], ["C", "4e", 0.1207, 0.5891, 0.422], ["C", "4e", 0.2097, 0.0528, 0.0153], ["C", "4e", 0.3075, 0.6301, 0.5653], ["C", "4e", 0.3947, 0.0333, 0.1534], ["O", "4e", 0.0713, 0.048, 0.8195], ["O", "4e", 0.0971, 0.6638, 0.9514]], "relaxed_in": "r²SCAN+rVV10", "starting_structure": "one from the Crystallography Open Database, whose cell is measured, but whose atoms' places may be assumed or poorly refined"}, "values": {"sites": {"Li": {"Vzz_1e21_V_per_m2": 0.074, "asymmetry": 0.45, "Vzz_axis": "at 83° to its shortest bond (to O)", "isotope": "7Li", "quadrupole_coupling_size_MHz": 0.072, "highest_NQR_line_MHz": 0.037}, "H1": {"Vzz_1e21_V_per_m2": 2.65, "asymmetry": 0.03, "isotope": "2H", "quadrupole_coupling_size_MHz": 0.183, "highest_NQR_line_MHz": 0.139}, "H2": {"Vzz_1e21_V_per_m2": 2.77, "asymmetry": 0.04, "isotope": "2H", "quadrupole_coupling_size_MHz": 0.191, "highest_NQR_line_MHz": 0.146}, "H3": {"Vzz_1e21_V_per_m2": 2.75, "asymmetry": 0.01, "isotope": "2H", "quadrupole_coupling_size_MHz": 0.19, "highest_NQR_line_MHz": 0.143}, "H4": {"Vzz_1e21_V_per_m2": 2.73, "asymmetry": 0.03, "isotope": "2H", "quadrupole_coupling_size_MHz": 0.189, "highest_NQR_line_MHz": 0.143}, "H5": {"Vzz_1e21_V_per_m2": 2.81, "asymmetry": 0.02, "isotope": "2H", "quadrupole_coupling_size_MHz": 0.194, "highest_NQR_line_MHz": 0.147}, "H6": {"Vzz_1e21_V_per_m2": 2.79, "asymmetry": 0.03, "isotope": "2H", "quadrupole_coupling_size_MHz": 0.193, "highest_NQR_line_MHz": 0.146}, "H7": {"Vzz_1e21_V_per_m2": 2.82, "asymmetry": 0.02, "isotope": "2H", "quadrupole_coupling_size_MHz": 0.195, "highest_NQR_line_MHz": 0.147}, "C1": {"Vzz_1e21_V_per_m2": 4.48, "asymmetry": 0.44}, "C2": {"Vzz_1e21_V_per_m2": 0.59, "asymmetry": 0.87}, "C3": {"Vzz_1e21_V_per_m2": -0.63, "asymmetry": 0.9}, "C4": {"Vzz_1e21_V_per_m2": 0.4, "asymmetry": 0.16}, "O1": {"Vzz_1e21_V_per_m2": -13.0, "asymmetry": 0.62, "isotope": "17O", "quadrupole_coupling_size_MHz": 8.06, "highest_NQR_line_MHz": 2.27}, "O2": {"Vzz_1e21_V_per_m2": -13.3, "asymmetry": 0.53, "isotope": "17O", "quadrupole_coupling_size_MHz": 8.26, "highest_NQR_line_MHz": 2.36}}}, "ground_state": {"method": "r²SCAN+rVV10", "program": "dft", "energy_above_hull_meV_per_atom": 56, "magnetic_order": "none"}, "notes_on_the_results": {"notes": ["Where the asymmetry is near 1, Vzz's sign and axis say little.", "The remaining notes are on the crystal's structure and ground state.", "Its volume ends 9% smaller than in the measured structure from which it began. The calculation leaves out thermal and zero-point expansion."]}, "run_times": {"this_property": ["r²SCAN+rVV10 single point with electric field gradients (56 atoms, 96 k-points): 13 s on 16 vCPUs (AMD EPYC)."]}}